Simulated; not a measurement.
{"formula": "NH4SbF6", "space_group": "C2/c", "property": "refractive index and optical absorption", "method": {"name": "r²SCAN+rVV10 by independent particles, moved to HSE06's gap, without excitons, local fields, phonons or spin–orbit coupling", "program": "dft", "known_error": "In our tests on three crystals of molecules or rare-gas atoms the refractive index was 6 to 9% too high, partly because their relaxed cells are denser than the measured ones."}, "notes": ["If p, d or f levels of Sb form a band edge, spin–orbit coupling mixes them, which can brighten a weak or forbidden transition, though not one that parity forbids, and can shrink the spread between polarisations.", "The onsets rest on HSE06's gap, which is too narrow in such crystals, and leave out excitons, which lower a real edge and so take back much of that error, or reverse it. In our two tests, that gap lay 0.3 and 0.4 eV above the measured edge of absorption.", "The remaining notes are on the crystal's structure and ground state.", "In a crystal of molecules, the gap in r²SCAN+rVV10 was typically 35 to 45% narrower than by G₀W₀ in our tests."], "values": {"refractive_index_at_long_wavelengths": 1.45, "electronic_permittivity": 2.09, "refractive_index_at_589_nm": 1.45, "birefringence_at_long_wavelengths": 0.008, "birefringence_at_589_nm": 0.009, "abbe_number": 92, "onset_of_direct_absorption_at_1_per_μm_eV": 7.98, "onset_above_band_gap_eV": 0.3, "onset_of_direct_absorption_at_10_per_μm_eV": 8.34, "direct_absorption_at_589_nm_per_μm": 0, "efficiency_of_an_ideal_solar_cell_0.5_μm_thick_by_direct_absorption_percent": 0.0}, "structure": {"cell": {"a": 10.165, "b": 4.896, "c": 9.928, "beta": 99.48}, "sites": [["N", "4e", 0, 0.1132, 0.25], ["H", "8f", 0.0564, -0.0059, 0.1969], ["H", "8f", 0.0604, 0.2372, 0.3166], ["Sb", "4c", 0.25, 0.25, 0], ["F", "8f", 0.0928, 0.4056, 0.8994], ["F", "8f", 0.1474, 0.0577, 0.5358], ["F", "8f", 0.2157, 0.4156, 0.1625]], "relaxed_in": "r²SCAN+rVV10", "starting_structure": "a guess, made by putting other elements into another crystal's structure, and relaxing or resizing it with learned potentials"}, "ground_state": {"method": "r²SCAN+rVV10", "program": "dft", "energy_above_hull_meV_per_atom": 0, "magnetic_order": "none"}, "notes_on_the_results": {"notes": ["Every transition is moved up by 1.54 eV, which makes the least direct gap 7.69 eV, as in HSE06. That is also its band gap, to within 0.02 eV.", "The transition across r²SCAN+rVV10's least direct gap, at Γ, is forbidden or nearly so: its Kane energy 2|p|²/m is under 0.01 eV. The first transition at that point whose mean Kane energy is 1 eV or more lies 0.29 eV higher.", "Some polarisation reaches 1 per μm at 7.96 eV, and at 8.11 eV all of them do, a spread of 0.15 eV. The first polarisation lies along b and the last at 21° from c, 90° apart.", "Up to 15 eV, the mean ε₂, smoothed by 0.1 eV, has peaks of 1.5 at 9.4 eV, 2.8 at 12.0 eV and 2.1 at 14.4 eV."]}, "run_times": {"this_property": ["HSE06 single point with band energies (24 atoms, 24 k-points, bands at 5 k-points): 19 s on 16 vCPUs (Intel Xeon).", "r²SCAN+rVV10 single point with independent-particle optics (24 atoms, 72 k-points, 36-point k-mesh for the optics, 129 bands, k·p interpolation between the k-points): 29 s on 16 vCPUs (Intel Xeon).", "r²SCAN+rVV10 single point with independent-particle optics (24 atoms, 72 k-points, 1 k-point for the optics, 43 empty bands): 16 s on 16 vCPUs (Intel Xeon).", "Together these used 17 vCPU-minutes."]}}